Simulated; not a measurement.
{"formula": "CrSbI6", "space_group": "C2", "property": "Bader charges", "method": {"name": "r²SCAN+U+rVV10 (U = 1 eV on Cr), with Bader's analysis of the density", "program": "our DFT code", "known_error": "In our tests on over 100 crystals, our DFT code's and VASP's mean charges of an element differed by 0.01 e in the median, and by about 0.3 e at most, in perchlorates, where our DFT code's match a calculation with all the electrons."}, "notes": ["A Bader charge is not an oxidation state: in a salt it's usually smaller, and in an alloy it also counts how the atoms share the space.", "Our own script averages the atoms' charges, and gives any maximum of the density on a bond between two like atoms of a non-metal or metalloid to those atoms.", "The values leave out spin–orbit coupling.", "The remaining notes are on the crystal's structure and ground state.", "In our tests on five chlorides and bromides, the gap in r²SCAN with a U was up to 1.5 eV too narrow.", "r²SCAN+U+rVV10 can choose the wrong magnetic order, or give one to a crystal that really has none."], "structure": {"cell": {"a": 7.218, "b": 12.526, "c": 7.165, "beta": 109.21}, "sites": [["Cr", "2a", 0, 0, 0], ["Sb", "2a", 0, 0.6668, 0], ["I", "4c", 0.2331, 0.8476, 0.2478], ["I", "4c", 0.2302, -0.0014, 0.7605], ["I", "4c", 0.2312, 0.1537, 0.2445]], "relaxed_in": "r²SCAN+U+rVV10 (U = 1 eV on Cr)", "starting_structure": "a calculated one from the Open Quantum Materials Database"}, "values": {"mean_charges_e": {"Cr": 1.26, "Sb": 1.05, "I": -0.38}, "mean_basin_volumes_Å3": {"Cr": 11.8, "Sb": 22.8, "I": 45.1}}, "ground_state": {"method": "r²SCAN+U+rVV10", "program": "our DFT code", "energy_above_hull_meV_per_atom": 19, "magnetic_order": "ferromagnetic"}, "run_times": {"this_property": ["Our DFT code, r²SCAN+U+rVV10 single point with Bader charges (8 atoms, 160 k-points, spin-polarised): 60 s on 16 vCPUs (Intel Xeon)."]}}